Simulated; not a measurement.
{"formula": "Bi4TeS5", "space_group": "C2/m", "property": "infrared spectrum", "method": {"name": "r²SCAN+rVV10, from the harmonic vibrations at Γ and the Born charges, with the response to a field in r²SCAN", "program": "dft", "known_error": "In our tests of r²SCAN on 200 measured infrared and Raman lines of 41 crystals, half of the frequencies were within 1.6% and nine in ten within 7%, soft ones worst, but no intensity was compared with a measurement."}, "notes": ["By symmetry, the optical modes are 8Ag + 4Bg, seen in Raman spectra alone; and 5Au + 10Bu, seen in infrared spectra alone.", "Only a few kinds of bond are examined in naming a mode's motion, so it may also stretch others.", "The lines are at their harmonic, transverse frequencies. Stability away from Γ wasn't calculated. Intensities are areas, averaged over directions and for a mole of the formula as it's written. A relative one has the largest as 100, and is null where symmetry forbids the line. Brackets give the direction of the field that is absorbed. Only the main shares of the kinetic energy are given.", "The remaining notes are on the crystal's structure and ground state.", "The ground state's two gaps alone don't show whether spin–orbit coupling has inverted the bands.", "Without spin–orbit coupling, the gap in r²SCAN+rVV10 of a compound of Pb, Bi or Po can be far wider than the real one, as it is in PbTe and Bi₂Te₃.", "With spin–orbit coupling a gap in r²SCAN+rVV10 is usually too narrow, unless the bands are inverted, so it needn't be nearer the real one than the gap without."], "caution": "Some of these results are doubtful; see the notes after them.", "values": {"infrared_active_lines": 15, "strongest_line_cm-1": 54, "its_intensity_km_per_mol": 2590, "total_intensity_km_per_mol": 12903, "highest_polar_longitudinal_frequency_cm-1": 283, "lines": [{"frequency_cm-1": 11, "symmetry": "Bu (⊥ b)", "relative_intensity": 42, "raman_active": false, "kinetic_energy": "S 49%, Bi 42%"}, {"frequency_cm-1": 30, "symmetry": "Au (∥ b)", "relative_intensity": 0, "raman_active": false, "kinetic_energy": "Bi 96%"}, {"frequency_cm-1": 33, "symmetry": "Bu (⊥ b)", "relative_intensity": 29, "raman_active": false, "kinetic_energy": "Bi 53%, Te 35%"}, {"frequency_cm-1": 40, "symmetry": "Ag", "relative_intensity": null, "raman_active": true, "kinetic_energy": "Bi 91%"}, {"frequency_cm-1": 41, "symmetry": "Bg", "relative_intensity": null, "raman_active": true, "kinetic_energy": "Bi 99%"}, {"frequency_cm-1": 53, "symmetry": "Ag", "relative_intensity": null, "raman_active": true, "kinetic_energy": "Bi 82%, S 18%"}, {"frequency_cm-1": 54, "symmetry": "Au (∥ b)", "relative_intensity": 100, "raman_active": false, "kinetic_energy": "Te 59%, S 21%, Bi 20%"}, {"frequency_cm-1": 58, "symmetry": "Bu (⊥ b)", "relative_intensity": 0, "raman_active": false, "kinetic_energy": "Bi 63%, S 28%"}, {"frequency_cm-1": 68, "symmetry": "Bg", "relative_intensity": null, "raman_active": true, "kinetic_energy": "Bi 84%, S 16%"}, {"frequency_cm-1": 77, "symmetry": "Bu (⊥ b)", "relative_intensity": 35, "raman_active": false, "kinetic_energy": "S 42%, Te 40%, Bi 18%"}, {"frequency_cm-1": 93, "symmetry": "Ag", "relative_intensity": null, "raman_active": true, "kinetic_energy": "Bi 85%, S 15%"}, {"frequency_cm-1": 93, "symmetry": "Bg", "relative_intensity": null, "raman_active": true, "kinetic_energy": "S 83%, Bi 17%", "motion": "stretches Bi–S"}, {"frequency_cm-1": 101, "symmetry": "Bu (⊥ b)", "relative_intensity": 39, "raman_active": false, "kinetic_energy": "Te 46%, Bi 39%"}, {"frequency_cm-1": 105, "symmetry": "Au (∥ b)", "relative_intensity": 51, "raman_active": false, "kinetic_energy": "S 88%", "motion": "stretches Bi–S"}, {"frequency_cm-1": 126, "symmetry": "Ag", "relative_intensity": null, "raman_active": true, "kinetic_energy": "Bi 98%"}, {"frequency_cm-1": 152, "symmetry": "Bu (⊥ b)", "relative_intensity": 81, "raman_active": false, "kinetic_energy": "S 71%, Te 19%", "motion": "stretches Bi–S"}, {"frequency_cm-1": 165, "symmetry": "Ag", "relative_intensity": null, "raman_active": true, "kinetic_energy": "S 70%, Bi 30%", "motion": "stretches Bi–S"}, {"frequency_cm-1": 170, "symmetry": "Au (∥ b)", "relative_intensity": 52, "raman_active": false, "kinetic_energy": "S 76%, Te 23%", "motion": "stretches Bi–S"}, {"frequency_cm-1": 188, "symmetry": "Au (∥ b)", "relative_intensity": 2, "raman_active": false, "kinetic_energy": "S 99%", "motion": "stretches Bi–S"}, {"frequency_cm-1": 197, "symmetry": "Bg", "relative_intensity": null, "raman_active": true, "kinetic_energy": "S 100%", "motion": "stretches Bi–S"}, {"frequency_cm-1": 202, "symmetry": "Bu (⊥ b)", "relative_intensity": 20, "raman_active": false, "kinetic_energy": "S 84%", "motion": "stretches Bi–S"}, {"frequency_cm-1": 207, "symmetry": "Ag", "relative_intensity": null, "raman_active": true, "kinetic_energy": "S 97%", "motion": "stretches Bi–S"}, {"frequency_cm-1": 221, "symmetry": "Bu (⊥ b)", "relative_intensity": 13, "raman_active": false, "kinetic_energy": "S 94%", "motion": "stretches Bi–S"}, {"frequency_cm-1": 224, "symmetry": "Bu (⊥ b)", "relative_intensity": 33, "raman_active": false, "kinetic_energy": "S 86%", "motion": "stretches Bi–S"}, {"frequency_cm-1": 246, "symmetry": "Ag", "relative_intensity": null, "raman_active": true, "kinetic_energy": "S 97%", "motion": "stretches Bi–S"}, {"frequency_cm-1": 272, "symmetry": "Bu (⊥ b)", "relative_intensity": 2, "raman_active": false, "kinetic_energy": "S 90%", "motion": "stretches Bi–S"}, {"frequency_cm-1": 284, "symmetry": "Ag", "relative_intensity": null, "raman_active": true, "kinetic_energy": "S 91%", "motion": "stretches Bi–S"}]}, "structure": {"cell": {"a": 17.809, "b": 4.118, "c": 8.388, "beta": 105.87}, "sites": [["Bi", "4i", 0.186, 0, 0.1182], ["Bi", "4i", 0.4797, 0, 0.7108], ["Te", "2a", 0, 0, 0], ["S", "2c", 0, 0, 0.5], ["S", "4i", 0.338, 0, 0.1209], ["S", "4i", 0.3309, 0, 0.6523]], "relaxed_in": "r²SCAN+rVV10", "starting_structure": "a calculated one from the Alexandria database"}, "ground_state": {"method": "r²SCAN+rVV10", "program": "dft", "energy_above_hull_meV_per_atom": 134, "magnetic_order": "none"}, "notes_on_the_results": {"notes": ["The second strongest line, at 152 cm⁻¹, is 81% as strong as the strongest, so a small error could make them change places.", "The Born charges, as means over directions and each element's atoms, are 6.01 for Bi, −5.36 for Te and −3.74 for S. A line's dipole needn't follow from the mean Born charges, since their principal values run from 1.59 to 8.46 for Bi, from −6.67 to −4.09 for Te and from −9.93 to −0.46 for S.", "The polar mode at 11 cm⁻¹ is so soft that a small error in the forces would move it far.", "The lowest vibration at Γ, at 11 cm⁻¹, is too near zero to tell whether the crystal would distort.", "Spin–orbit coupling more than halves the gap in r²SCAN+rVV10, so these values, which leave it out, may be far off."]}, "run_times": {"this_property": ["r²SCAN+rVV10 finite-difference Γ-point phonons with their ground state, 2 runs (10 atoms): 94 s (96 k-points) and 10 min (288 k-points) on 16 vCPUs.", "r²SCAN DFPT permittivity and Born charges with their ground state (10 atoms, 96 k-points, 768-point k-mesh for the density and further k-points of its own for the field's response): 5.5 min on 16 vCPUs (AMD EPYC).", "Together these used 4.7 vCPU-hours."]}}